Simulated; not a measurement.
{"formula": "Ag2ZrTeO6", "space_group": "Fm-3m", "property": "electric field gradients and quadrupole couplings", "method": {"name": "r²SCAN", "program": "dft", "known_error": "In our tests on 74 crystals, 83 quadrupole couplings of various elements lay typically 10% from the measured ones, and within 25% four times in five, though small ones can be far off."}, "notes": ["The gradients are for atoms at rest. Vzz is the tensor's principal value of largest size. A coupling is the size of eQVzz/h, for the isotope's tabulated quadrupole moment Q (Stone, IAEA, INDC(NDS)-0833, 2021).", "Spin–orbit coupling is left out, which can move the gradients at and beside Te. In our tests it moved some heavy elements' by next to nothing, and Bi's in Bi₂Se₃ by over half.", "The remaining notes are on the crystal's structure and ground state.", "r²SCAN puts Cu's and Ag's filled d levels too high, so such a compound's gap is typically 0.8 to 1.5 eV too narrow, and can close."], "structure": {"cell": {"a": 7.961}, "sites": [["Ag", "8c", 0.25, 0.25, 0.25], ["Zr", "4a", 0, 0, 0], ["Te", "4b", 0.5, 0.5, 0.5], ["O", "24e", 0.2603, 0, 0]], "relaxed_in": "r²SCAN", "starting_structure": "a calculated one from the Alexandria database"}, "values": {"sites": {"Ag": {"Vzz_1e21_V_per_m2": 0.0}, "Zr": {"Vzz_1e21_V_per_m2": 0.0}, "Te": {"Vzz_1e21_V_per_m2": 0.0}, "O": {"Vzz_1e21_V_per_m2": 10.3, "asymmetry": 0.0, "Vzz_axis": "along ⟨100⟩ (along its bonds to Te and Zr)", "isotope": "17O", "quadrupole_coupling_size_MHz": 6.38, "highest_NQR_line_MHz": 1.91}}}, "ground_state": {"method": "r²SCAN", "program": "dft", "energy_above_hull_meV_per_atom": 36, "magnetic_order": "none"}, "notes_on_the_results": {"notes": ["Among the atoms of O, Vzz lies along 3 different directions.", "By Löwdin's projections, O's p orbital along the axis of Vzz holds 1.50 electrons, and the two across it 1.79 each on average. These counts move charge from anions to cations, so they compare only between sites with like neighbours, and to about 0.03 electron. In our tests such counts followed large changes of a gradient, but not always those of about 10%."]}, "run_times": {"this_property": ["r²SCAN single point with electric field gradients (10 atoms, 7×7×7 k-mesh): 6 s on 4 vCPUs (AMD EPYC).", "r²SCAN single point (10 atoms, 7×7×7 k-mesh): 7 s on 4 vCPUs (AMD EPYC).", "Together these used 52 vCPU-seconds."]}}